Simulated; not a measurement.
{"formula": "C12H22CoN4O6", "space_group": "P-1", "property": "effective masses", "method": {"name": "r²SCAN+rVV10 without spin–orbit coupling or phonons, as the bare bands' conductivity masses, averaged over each edge's carriers at 300 K", "program": "The DFT code and BoltzTraP2 26.3.1"}, "notes": ["A carrier's mass is the harmonic mean over directions.", "The distance to the next band is the least at one k-point, among the states within 0.1 eV of the edge.", "A density-of-states mass is that of one band with both spins which would hold as many carriers.", "The moments are held in their order, which a real crystal may have lost at 300 K. Another order, even of nearly the same energy, can halve or double a heavy mass.", "Values are capped at 50 mₑ. A heavier mass is only rough, and the interpolation's noise can make it far too light.", "Coordinates of k are in the reciprocal axes of the conventional cell.", "The remaining notes are on the crystal's structure and ground state.", "Without a U, the gap in r²SCAN+rVV10 of a compound with moments on an open d shell can be several times too narrow.", "r²SCAN+rVV10 can choose the wrong magnetic order, or give one to a crystal that really has none."], "caution": "Some of these results are doubtful; see the notes after them.", "values": {"electron_mass_mₑ": "over 50", "electron_masses_by_direction_mₑ": {"at 7° from [1−10]": "over 50", "at 15° from [111]": "over 50", "at 20° from [11−1]": "over 50"}, "electron_density_of_states_mass_mₑ": 17, "effective_density_of_conduction_states_at_300_K_per_cm3": 1.7e+21, "conduction_bottom_at": "zone-boundary point k = (0, 0.5, 0.5)", "distance_to_the_next_conduction_band_of_its_spin_eV": 1.45, "distance_to_the_conduction_bottom_of_the_other_spin_eV": 1.68, "hole_mass_mₑ": 47, "hole_masses_by_direction_mₑ": {"at 3° from a": 19, "at 17° from b": "over 50", "at 8° from the normal to the ab plane": "over 50"}, "hole_density_of_states_mass_mₑ": 10, "effective_density_of_valence_states_at_300_K_per_cm3": 8.4e+20, "valence_top_at": "Γ", "distance_to_the_next_valence_band_of_its_spin_eV": 0.05, "distance_to_the_valence_top_of_the_other_spin_eV": 0.49}, "structure": {"cell": {"a": 5.516, "b": 8.53, "c": 8.716, "alpha": 76.05, "beta": 76.81, "gamma": 72.55}, "sites": [["N", "2i", 0.2407, 0.793, 0.902], ["N", "2i", 0.4445, 0.3867, 0.2203], ["H", "2i", 0.035, 0.3511, 0.0376], ["H", "2i", 0.0874, 0.5649, 0.2339], ["H", "2i", 0.0944, 0.3648, 0.3617], ["H", "2i", 0.203, 0.8124, 0.5788], ["H", "2i", 0.2159, 0.1559, 0.7624], ["H", "2i", 0.2308, 0.5063, 0.4087], ["H", "2i", 0.3964, 0.9348, 0.4397], ["H", "2i", 0.3649, 0.419, 0.8126], ["H", "2i", 0.4496, 0.1086, 0.859], ["H", "2i", 0.3928, 0.1539, 0.2005], ["H", "2i", 0.4619, 0.7212, 0.4374], ["Co", "1a", 0, 0, 0], ["C", "2i", 0.1277, 0.868, 0.3375], ["C", "2i", 0.1578, 0.6552, 0.9062], ["C", "2i", 0.1982, 0.4604, 0.3107], ["C", "2i", 0.306, 0.8332, 0.4565], ["C", "2i", 0.3522, 0.5421, 0.8314], ["C", "2i", 0.4816, 0.7639, 0.8244], ["O", "2i", 0.0862, 0.1648, 0.6145], ["O", "2i", 0.2108, 0.9256, 0.1912], ["O", "2i", 0.2605, 0.1476, 0.8703]], "relaxed_in": "r²SCAN+rVV10", "starting_structure": "a measured one from the Crystallography Open Database"}, "ground_state": {"method": "r²SCAN+rVV10", "program": "dft", "energy_above_hull_meV_per_atom": 132, "magnetic_order": "ferromagnetic", "kind_of_order_is_decided_in_this_method": false}, "notes_on_the_results": {"notes": ["Electrons, whose edge lies at the zone-boundary point k = (0, 0.5, 0.5): 160 mₑ at 7° from [1−10], 550 at 15° from [111] and 910 at 20° from [11−1], with a harmonic mean of 330. Their density-of-states mass, that of one band with both spins which would hold as many carriers as all their valleys do, is 16.7 mₑ. At the edge's own wavevector, the next band of its spin lies 1.58 eV higher. Among the states within 0.1 eV of the edge, that vertical distance falls to about 1.45 eV. The other spin's edge lies about 1.68 eV higher.", "Holes, whose edge lies at Γ: 19.1 mₑ at 3° from a, 120 at 17° from b and 310 at 8° from the normal to the ab plane, with a harmonic mean of 47.0. Their density-of-states mass, that of one band with both spins which would hold as many carriers as all their valleys do, is 10.4 mₑ. At the edge's own wavevector, the next band of its spin lies 0.17 eV lower. Among the states within 0.1 eV of the edge, that vertical distance falls to about 0.05 eV. The other spin's edge lies about 0.49 eV lower.", "The gap of these bands, 1.77 eV, is well under HSE06's, 4.73, but HSE06 can overstate the gaps of such compounds, so either may be the nearer.", "The remaining notes are on the crystal's structure and ground state.", "Its volume ends 6% smaller than in the measured structure from which it began. The calculation leaves out thermal and zero-point expansion.", "The magnetic order is undecided, since the lowest states are too close to rank with confidence."], "on_the_method": {"known_error": "We have no test on magnets or on crystals of molecules or on bands as narrow as its electrons' and holes', whose masses depend strongly on the functional, and whose real carriers often hop as small polarons."}}, "run_times": {"this_property": ["r²SCAN+rVV10 single point with band energies, 5 runs (45 atoms, 120 k-points, spin-polarised): from 41 s (bands at 40 k-points) to 1.9 min (bands at 320 k-points) on 16 vCPUs (AMD EPYC), summing to 5.7 min.", "BoltzTraP2, band interpolation and Boltzmann transport (45 atoms, 4 bands, 82 irreducible k-points): 3 s on 4 vCPUs (Intel Xeon).", "Together these used 91 vCPU-minutes."]}}